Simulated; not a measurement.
{"formula": "Mg2Rh3Zn", "space_group": "Cmmm", "property": "surface energy and work function", "of": {"face": "(0 0 1)", "terminations": ["Mg2Zn, with 3 Rh at 1.54 Å beneath it as cut", "3 Rh, with Mg2Zn at 1.54 Å beneath it as cut"]}, "method": {"name": "r²SCAN on a slab", "program": "dft", "known_error": "In our r²SCAN tests, work functions were 0.2 eV too low on average and up to 0.7 (37 faces of 16 crystals), and five elements' mean surface energies within 21% of measurement; compounds' are untested."}, "notes": ["The surface stress is rough: in our test on one face of a metal, it went from 0.8 to 1.9 N/m with the mesh and the thickness.", "The cut breaks 28.8 Mg–Rh (2.64 to 2.69 Å), 14.4 Rh–Zn (2.59 to 2.64 Å), 10.8 Rh–Rh (3.07 Å) and 7.2 Mg–Mg (3.07 Å) bonds per nm², for the two new faces together.", "The slab's two sides differ, so its energy and stress are their means, and any pair of numbers is in the order of the terminations.", "The slab is bare and stoichiometric. A learned potential (PET-OMat) chose its cut and starting positions, from which r²SCAN relaxed it, with its middle held. A reconstruction may have been missed, and no other thickness was tried."], "structure": {"cell": {"a": 4.298, "b": 12.919, "c": 3.07}, "sites": [["Mg", "4i", 0, 0.3325, 0], ["Rh", "2c", 0.5, 0, 0.5], ["Rh", "4j", 0, 0.1615, 0.5], ["Zn", "2a", 0, 0, 0]], "relaxed_in": "r²SCAN", "starting_structure": "a calculated one from the Alexandria database", "slab": {"atoms": 30, "thickness_A": 15.4, "surface_cell": {"a": 4.3, "b": 6.81, "gamma": 71.6}}}, "values": {"mean_surface_energy_J_per_m2": 1.94, "work_function_eV": [3.11, 4.32], "mean_tensile_surface_stress_averaged_over_directions_N_per_m": 0.9, "outer_atoms_move_out_from_slab_middle_A": [{"Mg": -0.01, "Zn": -0.22}, {"Rh": {"least": -0.25, "greatest": -0.06}}]}, "ground_state": {"method": "r²SCAN", "program": "dft", "energy_above_hull_meV_per_atom": 0, "magnetic_order": "none"}, "notes_on_the_results": {"notes": ["Another cut of this face gives 1.99 J/m²."]}, "run_times": {"this_property": ["The learned potential PET-OMat, first guess at the structure, which DFT may not use (6 atoms): 6 s on 4 vCPUs (Intel Xeon).", "The learned potential PET-OMat, screening and relaxations of candidate slabs, 3 runs (at most 112 atoms): from 44 s (1 face) to 2.4 min (13 faces) on 16 vCPUs, summing to 4.0 min.", "r²SCAN relaxation in a fixed cell, 5 runs (cell with vacuum): from 8 s (12 atoms, 108 k-points, 4 steps) to 1.8 min (60 atoms, 27 k-points, 7 steps) on 16 vCPUs, summing to 4.8 min.", "r²SCAN single point, 3 runs: from 40 s (12 atoms, 234 k-points, cell with vacuum) to 46 s (6 atoms, 2,304 k-points) on 4 vCPUs (Intel Xeon), summing to 2.2 min.", "r²SCAN single point, 7 runs: from 11 s (6 atoms, 2,574 k-points) to 2.8 min (60 atoms, 65 k-points, cell with vacuum) on 16 vCPUs, summing to 9.1 min.", "Together these used 4.9 vCPU-hours.", "These runs were for 5 cuts of its faces together."]}}